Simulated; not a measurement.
{"formula": "C4H7N8NaO3", "space_group": "P-1", "property": "surface energy and band edges", "of": {"face": "(1 0 -1)", "termination": "2 N, with Na at 0.29 Å beneath it as cut"}, "method": {"name": "r²SCAN+rVV10 on a slab, with HSE06 for the band edges that are marked so", "program": "dft", "known_error": "In our tests on ten faces, ionisation energies were on average 0.4 eV off in HSE06 and 0.8 in r²SCAN, and up to 1.1 and 1.7 too low (MgO), and seven faces' affinities 0.3 and 0.4 eV off on average, and up to 0.9 and 1.2; the surface energy is untested."}, "notes": ["Layers, chains or molecules can stay where the learned potential left them, with forces under the limit, so the outer atoms' moves are unsure.", "The cut breaks 2.7 Na–N (2.51 Å) and 2.7 Na–O (2.34 Å) bonds per nm², for the two new faces together.", "The slab is bare and stoichiometric. A learned potential (PET-OMat) chose its cut and starting positions, from which r²SCAN+rVV10 relaxed it, with its middle held. A reconstruction may have been missed.", "The remaining notes are on the crystal's structure and ground state.", "The gap in r²SCAN+rVV10 is typically 20 to 30% too narrow, by our tests."], "caution": "Some of these results are doubtful; see the notes after them.", "structure": {"cell": {"a": 6.288, "b": 7.208, "c": 10.419, "alpha": 109.17, "beta": 101.6, "gamma": 94.66}, "sites": [["Na", "2i", 0.0627, 0.1878, 0.438], ["C", "2i", 0.1807, 0.7347, 0.8356], ["C", "2i", 0.1904, 0.9535, 0.8798], ["C", "2i", 0.2152, 0.6046, 0.9089], ["C", "2i", 0.2837, 0.6306, 0.055], ["O", "2i", 0.1288, 0.0288, 0.7886], ["O", "2i", 0.2497, 0.9505, 0.5161], ["O", "2i", 0.3859, 0.2798, 0.3811], ["N", "2i", 0.1106, 0.4353, 0.681], ["N", "2i", 0.1176, 0.6225, 0.6969], ["N", "2i", 0.168, 0.4224, 0.8081], ["N", "2i", 0.2625, 0.0605, 0.0144], ["N", "2i", 0.2888, 0.4797, 0.1035], ["N", "2i", 0.3512, 0.805, 0.1599], ["N", "2i", 0.3607, 0.5642, 0.241], ["N", "2i", 0.398, 0.759, 0.2747], ["H", "2i", 0.1654, 0.2811, 0.8162], ["H", "2i", 0.2648, 0.2114, 0.0447], ["H", "2i", 0.3096, 0.892, 0.4347], ["H", "2i", 0.3091, -0.0032, 0.0881], ["H", "2i", 0.3938, 0.391, 0.3472], ["H", "2i", 0.3689, 0.0471, 0.5878], ["H", "2i", 0.5355, 0.2569, 0.4044]], "relaxed_in": "r²SCAN+rVV10", "starting_structure": "a measured one from the Crystallography Open Database", "slab": {"atoms": 138, "thickness_A": 17.4, "surface_cell": {"a": 7.21, "b": 10.82, "gamma": 72.4}}}, "values": {"surface_energy_J_per_m2": null, "ionisation_energy_eV": 6.65, "electron_affinity_eV": 2.86, "ionisation_energy_hse06_eV": 7.07, "electron_affinity_hse06_eV": 2.45, "gap_at_face_eV": 3.79, "tensile_surface_stress_averaged_over_directions_N_per_m": 0.4, "outer_atoms_move_out_from_slab_middle_A": {"N": -0.2}}, "ground_state": {"method": "r²SCAN+rVV10", "program": "dft", "energy_above_hull_meV_per_atom": 183, "magnetic_order": "none"}, "notes_on_the_results": {"notes": ["Relaxed in a learned potential, the crystal would itself distort in this face's cell. That may have lowered the surface energy by up to 0.03 J/m², so it isn't given as a value. The slab's free planes may have distorted too, so its other values are less sure.", "Relaxing moves H atoms by up to 1.8 Å, so the values are of a face that has rearranged, and may no longer end as it was cut.", "The remaining notes are on the crystal's structure and ground state.", "The crystal's relaxation moved far from the starting structure.", "Its volume ends 9% smaller and its cell's a ends 7% shorter than in the measured structure from which it began. The calculation leaves out thermal and zero-point expansion."]}, "run_times": {"this_property": ["The learned potential PET-OMat, first guess at the structure, which DFT may not use (46 atoms): 32 s on 4 vCPUs (Intel Xeon).", "The learned potential PET-OMat, screening and relaxations of candidate slabs, 4 runs: from 5.3 min (at most 128 atoms, 1 face) to 18 min (at most 200 atoms, 10 faces) on 16 vCPUs, summing to 43 min.", "r²SCAN+rVV10 relaxation in a fixed cell, 6 runs (cell with vacuum): from 37 s (92 atoms, 6 k-points, 11 steps) to 76 s (92 atoms, 6 k-points, 14 steps) on 16 vCPUs (AMD EPYC), summing to 5.7 min.", "r²SCAN+rVV10 single point, 12 runs: from 7 s (46 atoms, 24 k-points) to 37 s (138 atoms, 12 k-points, cell with vacuum) on 16 vCPUs, summing to 3.7 min.", "r²SCAN+rVV10 single point with band energies, 5 runs: from 6 s (46 atoms, 12 k-points, bands at 1 k-point) to 60 s (138 atoms, 6 k-points, bands at 17 k-points, cell with vacuum) on 16 vCPUs, summing to 3.1 min.", "HSE06 single point with band energies (46 atoms, 12 k-points, bands at 1 k-point): 18 s on 16 vCPUs (AMD EPYC).", "HSE06 single point, 3 runs (92 atoms, 4 k-points, cell with vacuum): 42 to 67 s each on 16 vCPUs (AMD EPYC), summing to 2.6 min.", "Together these used 16 vCPU-hours.", "These runs were for 3 cuts of its faces together."]}}